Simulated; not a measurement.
{"formula": "HfRu6P4", "space_group": "P-6m2", "property": "orbital make-up of the electronic states", "method": {"name": "r²SCAN, with Löwdin's projections of the states", "program": "our DFT code", "known_error": "In our tests on 61 crystals, our DFT code and VASP agreed within 0.05 eV on a centre and 1 point on a share nine times in ten, but another choice of orbitals often changes a share by 10 to 60% of itself, and typically moves a centre by 0.1 eV, or by 0.3 for an early metal's d and 0.7 for a metal's p."}, "notes": ["Our DFT code projects the states on free atoms' orbitals, made orthogonal by Löwdin's method, and our own script averages over energy, so counts and shares are approximate.", "A shell's centre is the mean energy of the middle 80% of its filled states, over all its element's atoms, and its marks are the means around their 10% and 90% points. Its count includes its share of the bonds, so a formally empty shell has one too.", "Energies are from the Fermi level, and states are counted down to −12 eV, or −17 for Hf 5d and P 3p. A shell may have gaps between its marks, so its centre is a mean and needn't be a level. Weight in a distant band can pull a mark far out, and the centre too.", "Densities of states are of both spins, and are converged to about 5%, except beside narrow peaks and in dips. Those at the Fermi level are averaged over about 0.1 eV, so beside a steep edge they take in its tail.", "The rest of the states lies in shells that aren't named, such as most elements' outer s, or in no orbital, as between the atoms. Most metals' empty p shells aren't projected on, so their neighbours' counts and shares take in part of that weight.", "These states are calculated without spin–orbit coupling, which would split Hf 5d."], "values": {"filled_shells": {"Hf 5d": {"electrons_per_atom": 2.9, "centre_eV": -3.29, "lower_mark_eV": -8.4, "upper_mark_eV": -1.0}, "Ru 4d": {"electrons_per_atom": 7.3, "centre_eV": -3.07, "lower_mark_eV": -6.3, "upper_mark_eV": -0.9}, "P 3p": {"electrons_per_atom": 3.4, "centre_eV": -5.49, "lower_mark_eV": -7.5, "upper_mark_eV": -2.1}}, "states_at_the_fermi_level_per_eV_per_atom": 0.37, "mean_states_per_eV_per_atom_in_ranges_from_the_fermi_level": {"−1.5 to 0 eV": 0.82, "−0.3 to 0 eV": 0.32, "0 to 0.3 eV": 0.35, "0 to 1.5 eV": 0.46}, "shares_at_the_fermi_level_percent": {"Ru 4d": 78, "P 3p": 11, "Hf 5d": 4, "the rest": 7}, "states_at_the_fermi_level_per_eV_per_atom_of_its_element": {"Hf 5d": 0.16, "Ru 4d": 0.52, "P 3p": 0.11}}, "structure": {"cell": {"a": 6.847, "c": 3.688}, "sites": [["Hf", "1a", 0, 0, 0], ["Ru", "3j", 0.5339, 0.4661, 0], ["Ru", "3k", 0.195, 0.805, 0.5], ["P", "1c", "1/3", "2/3", 0], ["P", "3k", 0.8116, 0.1884, 0.5]], "relaxed_in": "r²SCAN", "starting_structure": "a calculated one, made by putting other elements into a structure from the Materials Project or the Crystallography Open Database and relaxing it with the learned potential PET-OMat"}, "ground_state": {"method": "r²SCAN", "program": "our DFT code", "energy_above_hull_meV_per_atom": 8, "magnetic_order": "none"}, "notes_on_the_results": {"notes": ["Within 1.5 eV of the Fermi level the density of states, per eV and atom and averaged over about 0.1 eV, is highest (1.36) at −1.35 eV. It stays above half of that from −2.18 to −0.78 eV, which reaches beyond those 1.5 eV. Within 1.5 eV of the Fermi level it is lowest (0.25) at +0.50 eV."]}, "run_times": {"this_property": ["Our DFT code, r²SCAN single point with density of states (11 atoms, 360 k-points, 2,178-point k-mesh for the density of states): 25 s on 16 vCPUs (AMD EPYC)."]}}